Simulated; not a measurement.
{"formula": "Tb2S3", "space_group": "Pnma", "property": "point defect", "of": {"defect": "F on S's site", "site": ["S", "4c", 0.2724, 0.25, 0.1961]}, "method": {"name": "r²SCAN supercell at one k-point, searched from several starting structures in PBEsol, corrected for its size, and set against HSE06's band edges", "program": "VASP 6.6.1, with our DFT code for the band edges and the permittivity, and pydefect 0.10.1 for the correction"}, "notes": ["Charges from +1 to −1 were calculated, in a supercell of 60 atoms whose images lie 10.5 Å apart. There, at one mean-value k-point, away from Γ, VASP relaxed twelve defect structures with PBEsol, and then, with r²SCAN, the best at each charge that the defect held. A relaxation stops, often at its first step in the second functional, once it is predicted to gain under 4 meV more in the first or 8 meV in the second, and that gain is counted. One that runs out of steps may have up to 50 meV left. The size correction (after Kumagai and Oba) uses a static permittivity of 16.9 to 18.4 by axis. Of three sites it is on the one that is lowest at a charge of +1, by 0.12 and 0.67 eV in PBEsol. Its other charges were started only there, and on another site its levels may differ.", "Aligned by the mean electrostatic potential, HSE06's valence-band top lies 0.35 eV below r²SCAN's, and its conduction-band bottom 0.08 eV above r²SCAN's, whose gap is 0.90 eV with the supercell's settings. The 4f electrons of Tb are held in the core, so any band edge, level or trapping that they would bring is left out. Unless it is said below, a deep level stays put while those edges move, so its depth changes by that edge's shift.", "The competing phases have Tb only as trivalent, so a real phase with another valence could raise the defect's least cost.", "Only the nearest neighbours are listed, so longer bonds may be left out.", "The remaining notes are on the crystal's structure and ground state.", "Tb is calculated as trivalent, with its 4f electrons held in the core, so their moment and levels are left out. Its PAW file is pslibrary's, regenerated with an added f projector that was set by agreement with VASP."], "caution": "Some of these results are doubtful; see the notes after them.", "structure": {"cell": {"a": 10.676, "b": 3.886, "c": 10.503}, "sites": [["Tb", "4c", 0.01, 0.25, 0.1866], ["Tb", "4c", 0.1919, 0.25, 0.504], ["S", "4c", 0.1193, 0.25, 0.9444], ["S", "4c", 0.2724, 0.25, 0.1961], ["S", "4c", 0.454, 0.25, 0.8731]], "relaxed_in": "r²SCAN", "starting_structure": "a calculated one from the Materials Project"}, "values": {"host_band_gap_eV": 1.32, "stable_charges": [1, 0], "transition_levels": [{"charges": "+1/0", "above_valence_band_eV": 1.3, "below_conduction_band_eV": 0.02, "kind": "shallow donor"}], "formation_energy_with_fermi_level_at_valence_band_top_eV": {"+1": -1.16, "0": 0.14}, "formation_energy_with_fermi_level_in_mid_gap_eV": -0.5, "growth_for_these_energies": {"favours_the_defect": "most", "chemical_potentials_from_elements_at_0_K_eV": {"F": -5.4, "S": -2.54}, "in_equilibrium_with": ["solid Tb₅S₇ from the Materials Project", "solid TbSF from the Materials Project"]}}, "ground_state": {"method": "r²SCAN", "program": "our DFT code", "energy_above_hull_meV_per_atom": 0, "magnetic_order_without_4f_moments": "none"}, "notes_on_the_results": {"notes": ["The level (+1/0) is shallow: no deeper state of its electron was found by a search that began in PBEsol, and a hydrogen-like model with a calculated band mass of 0.45 free-electron masses binds it by roughly 0.02 eV.", "At a charge of +1, it has 3 Tb at 2.42 to 2.47 Å and 1 S at 2.96 Å, where S had 5 Tb at 2.80 to 3.35 Å and 1 S at 3.11 Å (of which 2 Tb are now 3.79 to 4.22 Å away), and lies 0.8 Å off the site.", "At a charge of −1 the extra electrons spread widely from each of the search's usual starting structures that settled in PBEsol, whose conduction band lies too low. So four distorted starting structures were relaxed again at a k-point where that band lies 0.85 eV higher. None gave a settled structure with those electrons localised in the gap. A DX centre isn't ruled out.", "F₂ is taken as no richer than at 1000 K and 1 bar, and all else is at 0 K. With the Fermi level less than 1.16 eV above the valence-band top its energy is below zero, so it would form until it had pushed the Fermi level back.", "The remaining notes are on the crystal's structure and ground state.", "At its size, the gap in r²SCAN is typically 20 to 40% too narrow, by our tests, and can be under half the real one."], "on_the_method": {"known_error": "Twenty donors' levels were 0.15 eV from measured ones on average, but the seven deeper than 0.1 eV were 0.4 off and the worst 1.4; formation energies were 0.5 eV off for Schottky and Frenkel pairs, nearly all in halides, and a like calculation of neutral oxygen vacancies was 0.8 eV off."}}, "run_times": {"this_property": ["Our DFT code, r²SCAN single point (20 atoms, 24 k-points): 10 s on 4 vCPUs (AMD EPYC).", "Our DFT code, HSE06 single point (20 atoms, 32 k-points): 84 s on 32 vCPUs (AMD EPYC).", "Our DFT code, r²SCAN single point with band energies (20 atoms, 48 k-points, bands at 4 k-points): 20 s on 4 vCPUs (AMD EPYC).", "Our DFT code, r²SCAN DFPT Γ-point phonons, permittivity and Born charges with their ground state (20 atoms, 72 k-points, 432-point k-mesh for the field's response in a reduced basis): 13 min on 16 vCPUs (AMD EPYC).", "pydefect, finite-size charge corrections, 11 runs: 2 to 3 s each on 4 vCPUs (AMD EPYC), summing to 32 s.", "Its runs, timed or not, include those on the perfect crystal, and any on an element, but not those behind its hull of competing phases."]}}